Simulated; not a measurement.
{"formula": "Ba4InO", "space_group": "Cmcm", "property": "relaxed structure and formation energy", "method": {"name": "r²SCAN+rVV10", "program": "dft", "known_error": "On layered crystals in our tests, it missed measured formation enthalpies by 0.08 eV per atom and volumes by 1.9% on average. Its competing phases and elements may have used one too. Put on one zero, their energies agreed within 0.13 meV per atom in nine of ten, but about one magnetic run in fifty ended in another state."}, "notes": ["A learned potential took the relaxation's first steps, and DFT finished it. No distortion of lower symmetry was looked for, except any that an order of spins or orbitals brings, so the crystal may be unstable against one.", "The hull is built from a list of measured and predicted phases of these elements, in the same method. Most of those were relaxed by a learned potential and then loosely by DFT, which in a few left the potential's cell as it was.", "The states at the Fermi level are averaged over about 0.1 eV.", "A label such as Ba1 counts that element's sites, in the structure's order.", "The formation energy is relative to bcc Ba, fcc In and O₂ molecules.", "Our list of phases has no other structure of this formula, so none was compared.", "r²SCAN+rVV10 can give a metal moments that are too large, or that the real one lacks, and can choose the wrong order."], "caution": "Some of these results are doubtful; see the notes after them.", "values": {"formation_energy_eV_per_atom": -1.171, "energy_above_hull_meV_per_atom": 27, "cohesive_energy_eV_per_atom": 3.57, "band_gap_eV": 0.0, "states_at_fermi_level_per_eV_per_atom": 0.2, "unenhanced_sommerfeld_coefficient_mJ_per_K2_per_mol_of_atoms": 0.47, "density_g_per_cm3": 5.16, "volume_Å3_per_atom": 36.49, "magnetic_order": "ferromagnetic", "kind_of_order_is_decided_in_this_method": false, "net_moment_μB_per_formula_unit": 1.04, "dimensions_of_bonding": 2, "is_polar": false, "nearest_neighbours_Å": {"Ba–O": 2.66, "Ba–In": 3.74}, "neighbours": {"Ba1": "2 O at 2.71 Å (180° apart), 8 Ba (2 at 3.70, 4 at 3.79 and 2 at 3.88 Å) and 4 In at 4.01 Å", "Ba2": "2 O at 2.80 Å (171° apart), 4 Ba at 3.79 Å and 3 In (1 at 3.81 and 2 at 3.90 Å)", "Ba3": "1 O at 2.66 Å, 1 Ba at 3.70 Å and 2 In at 3.74 Å", "In": "11 Ba at 3.74 to 4.01 Å", "O": "6 Ba (2 at 2.66, 2 at 2.71 and 2 at 2.80 Å) [OBa₆ octahedron, angles 87 to 94°]"}, "lowest_mixture_of_other_formulas": [{"formula": "Ba3InO", "space_group": "Pm-3m", "share_of_atoms": 0.833, "formation_energy_eV_per_atom": -1.438, "structure_is_from": "OQMD"}, {"formula": "Ba", "share_of_atoms": 0.167}], "energy_above_that_mixture_meV_per_atom": 27}, "structure": {"cell": {"a": 5.581, "b": 20.223, "c": 7.759}, "sites": [["Ba", "4a", 0, 0, 0], ["Ba", "4c", 0, 0.4165, 0.25], ["Ba", "8f", 0, 0.1831, 0.0014], ["In", "4c", 0, 0.605, 0.25], ["O", "4c", 0, 0.9062, 0.25]], "relaxed_in": "r²SCAN+rVV10", "before_relaxation": {"source": "a calculated one from the Alexandria database", "space_group": "Cmcm", "cell": {"a": 5.622, "b": 21.058, "c": 7.908}, "sites": [["Ba", "4a", 0, 0, 0], ["Ba", "4c", 0, 0.4153, 0.25], ["Ba", "8f", 0, 0.1798, 0.0028], ["In", "4c", 0, 0.6002, 0.25], ["O", "4c", 0, 0.9062, 0.25]]}}, "notes_on_the_results": {"notes": ["In a separate calculation of its elastic constants at 0 K, a strain lowered the structure's energy, so it came out mechanically unstable. These values are for it undistorted.", "The strongest bonds, judged by their lengths, form layers, and the shortest contact between those is Ba–Ba at 3.89 Å.", "The relaxed crystal is itself among the listed phases, one from Alexandria.", "The magnetic order is undecided, since no order with opposed spins was tried.", "It has no gap, as the valence and conduction bands overlap, by at least 0.44 eV.", "The Ba–Ba contact of 3.89 Å isn't counted as a bond, but is at most 5% longer than the bonds in Ba metal, so the crystal's bonding may well be three-dimensional after all."]}, "run_times": {"relaxation_and_ground_state": ["The learned potential PET-MAD, first guess at the structure, which DFT may not use (12 atoms): 17 s on 4 vCPUs (AMD EPYC).", "r²SCAN+rVV10 single point, 2 runs (12 atoms): 14 s (80 k-points, light settings) and 44 s (24 k-points, spin-polarised) on 4 vCPUs.", "r²SCAN+rVV10 single point, 2 runs (12 atoms, 80 k-points, spin-polarised, light settings): 10 to 13 s each on 16 vCPUs (AMD EPYC).", "r²SCAN+rVV10 relaxation, 4 runs (12 atoms): from 15 s (120 k-points, 7 steps) to 49 s (120 k-points, spin-polarised, 7 steps) on 16 vCPUs (AMD EPYC), summing to 1.9 min.", "r²SCAN+rVV10 single point with band energies, 2 runs (12 atoms, 216 k-points, spin-polarised): 32 s (bands at 9 k-points) and 49 s (bands at 114 k-points) on 16 vCPUs (AMD EPYC).", "Together these used 63 vCPU-minutes."]}}